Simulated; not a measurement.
{"formula": "La3AuAl3Ge2", "space_group": "P-62m", "property": "plasma frequency and Fermi velocity", "method": {"name": "r²SCAN", "program": "The DFT code and BoltzTraP2 26.3.1", "known_error": "In our tests on 28 metals, its plasma frequencies missed the measured ones by 13% in the median and were mostly too high, most of all in the magnets Fe and FeSn, at 1.7 and 2.6 times the measured."}, "notes": ["BoltzTraP2 interpolated the bands from 96 irreducible k-points. The sums over the Fermi surface are at 300 K, without spin–orbit coupling. The plasma frequency is Drude's, unscreened. All electrons are taken to have one mean free path λ, which isn't calculated. Correlations that make electrons heavier are left out."], "values": {"plasma_frequency_eV": 2.73, "rms_fermi_velocity_1e5_m_per_s": 3.7, "resistivity_times_mean_free_path_1e-16_ohm_m2": 26.4, "lowest_plasma_frequency_eV": 2.06, "highest_plasma_frequency_eV": 3.01, "resistivity_times_mean_free_path_along_best_axis_1e-16_ohm_m2": 23.0, "resistivity_times_mean_free_path_along_worst_axis_1e-16_ohm_m2": 37.5}, "structure": {"cell": {"a": 7.389, "c": 4.429}, "sites": [["La", "3f", 0.4146, 0, 0], ["Au", "1a", 0, 0, 0], ["Al", "3g", 0.7762, 0, 0.5], ["Ge", "2d", "1/3", "2/3", 0.5]], "relaxed_in": "r²SCAN", "starting_structure": "a calculated one from the Alexandria database"}, "ground_state": {"method": "r²SCAN", "program": "dft", "energy_above_hull_meV_per_atom": 83, "magnetic_order": "none"}, "notes_on_the_results": {"notes": ["The plasma frequency is 3.01 eV in the ab plane and 2.06 along c, with a root mean square of 2.73. On their own k-mesh, these sums have 0.48 states per eV and atom at the Fermi level.", "The resistivity times λ is 23.0 × 10⁻¹⁶ Ω m² in the ab plane and 37.5 along c, with a harmonic mean of 26.4."]}, "run_times": {"this_property": ["r²SCAN single point with band energies, 2 runs (9 atoms, 243 k-points): 32 s (bands at 48 k-points) and 46 s (bands at 96 k-points) on 4 vCPUs (AMD EPYC).", "r²SCAN single point with band energies (9 atoms, 243 k-points, bands at 320 k-points): 14 s on 16 vCPUs (AMD EPYC).", "BoltzTraP2, band interpolation and Boltzmann transport, 2 runs (9 atoms, 3 bands): 3 s (48 irreducible k-points) and 4 s (96 irreducible k-points) on 4 vCPUs (AMD EPYC).", "Together these used 9.4 vCPU-minutes."]}}